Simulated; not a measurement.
{"formula": "Li7Co5O12", "space_group": "P-1", "property": "refractive index and optical absorption", "method": {"name": "r²SCAN+U by independent particles, moved to HSE06's gap, without excitons, local fields, phonons or spin–orbit coupling", "program": "dft", "known_error": "We have no test on magnets, and in our tests on 54 other crystals with direct gaps over 1.2 eV, it missed the refractive index measured below the gap by 3% on average."}, "notes": ["In a magnet one shift for all transitions is crude, and those within an ion's own shell, which colour many such crystals, are missing.", "The onsets share the error of HSE06's gap. In our tests on 44 magnetic insulators of 3d metals, HSE06 missed the measured gap, mostly an edge of absorption, by 0.7 eV on average, and was usually too wide.", "Coordinates of k are in the reciprocal axes of the conventional cell.", "The remaining notes are on the crystal's structure and ground state.", "The crystal's structure is within 0.1 Å of space group C2/m.", "In our tests on oxides, the gap in r²SCAN with a U missed measured ones by 0.5 eV on average, and was about as often too wide as too narrow.", "r²SCAN+U can choose the wrong magnetic order, or give one to a crystal that really has none.", "With a U, an order of the d orbitals can distort a crystal far more than it really does."], "values": {"refractive_index_at_long_wavelengths": 2.36, "electronic_permittivity": 5.56, "refractive_index_at_589_nm": 2.53, "refractive_index_at_589_nm_by_polarisation": {"at 13° from c": 2.35, "at 61° from b": 2.58, "at 30° from a": 2.65}, "birefringence_at_long_wavelengths": 0.253, "birefringence_at_589_nm": 0.305, "abbe_number": null, "onset_of_direct_absorption_at_1_per_μm_eV": 2.53, "onset_above_band_gap_eV": 0.07, "onset_of_direct_absorption_at_10_per_μm_eV": 3.19, "direct_absorption_at_589_nm_per_μm": 0, "efficiency_of_an_ideal_solar_cell_0.5_μm_thick_by_direct_absorption_percent": 10.6}, "structure": {"cell": {"a": 4.854, "b": 4.854, "c": 9.488, "alpha": 80.06, "beta": 85.26, "gamma": 60.23}, "sites": [["Li", "1a", 0, 0, 0], ["Li", "2i", 0.0016, 0.7545, 0.7498], ["Li", "2i", 0.3289, 0.0818, 0.7498], ["Li", "2i", 0.3308, 0.586, 0.2494], ["Co", "1g", 0, 0.5, 0.5], ["Co", "2i", 0.3297, 0.3297, 0], ["Co", "2i", 0.3338, 0.8331, 0.4999], ["O", "2i", 0.0012, 0.1288, 0.6106], ["O", "2i", 0.0073, 0.3929, 0.8877], ["O", "2i", 0.3322, 0.2045, 0.3909], ["O", "2i", 0.3349, 0.4622, 0.6091], ["O", "2i", 0.3555, 0.9698, 0.1123], ["O", "2i", 0.3583, 0.6786, 0.8892]], "relaxed_in": "r²SCAN+U (U = 2.3 eV on Co)", "starting_structure": "a calculated one from the Materials Project"}, "ground_state": {"method": "r²SCAN+U", "program": "dft", "energy_above_hull_meV_per_atom": 0, "magnetic_order": "antiferromagnetic"}, "notes_on_the_results": {"notes": ["Every transition is moved up by 1.08 eV, which makes the least direct gap 2.51 eV, as in HSE06. The band gap in HSE06 is 2.46 eV, and without phonons nothing is absorbed between the two.", "The transition across r²SCAN+U's least direct gap, at a point near k = (−0.16, 0.14, 0.51), is forbidden or nearly so: its Kane energy 2|p|²/m is under 0.01 eV. The first transition at that point whose mean Kane energy is 1 eV or more lies 2.82 eV higher.", "Some polarisation reaches 1 per μm at 2.51 eV, and at 2.92 eV all of them do, a spread of 0.41 eV. The first polarisation lies at 24° from c and the last at 30° from b, 85° apart.", "Up to 10 eV, the mean ε₂, smoothed by 0.1 eV, has peaks of 9.1 at 4.7 eV and 4.9 at 7.2 eV.", "The mean index rises by 0.2246 from 656 to 486 nm, for an Abbe number of 6.8, which doesn't count, since the crystal absorbs at or near those wavelengths.", "Sunlight (AM1.5G) offers 6.7 mA/cm² above the band gap of 2.46 eV, of which a film 500 nm thick on a mirror, with no reflection at its front, absorbs 5.3 by direct transitions. With only the radiative loss of a perfect absorber with that gap, a film's efficiency would be 10.6%.", "The remaining notes are on the crystal's structure and ground state.", "The crystal's relaxation began in space group C2/m with 24 atoms in the primitive cell, and didn't keep that symmetry."]}, "run_times": {"this_property": ["HSE06 single point with band energies (24 atoms, 50 k-points, bands at 12 k-points, spin-polarised): 3.2 min on 16 vCPUs (Intel Xeon).", "r²SCAN+U single point with independent-particle optics (24 atoms, 224 k-points, 112-point k-mesh for the optics, 166 bands, k·p interpolation between the k-points, spin-polarised): 4.1 min on 16 vCPUs (Intel Xeon).", "r²SCAN+U single point with independent-particle optics (24 atoms, 224 k-points, 1 k-point for the optics, 54 empty bands, spin-polarised): 5.5 min on 16 vCPUs (Intel Xeon).", "Together these used 3.4 vCPU-hours."]}}